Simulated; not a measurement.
{"formula": "SiC", "space_group": "R3m", "property": "Seebeck coefficient against doping and temperature", "of": {"carriers": "holes"}, "method": {"name": "Boltzmann equation at a constant relaxation time, on r²SCAN's bands with spin–orbit coupling", "program": "The DFT code and BoltzTraP2 26.3.1", "known_error": "In our only tests with gaps over 1 eV in r²SCAN, on three oxides and TiCoSb, whose gaps reach 2.2 eV, it fell short of all 14 measured coefficients, typically by a third. Our checks add no k-points between the lines that a note describes, so a value can occasionally be off by several times what they show, above all where many bands cross near an edge, as in a supercell."}, "notes": ["Each mass is that of one parabolic band with as many holes and the same conductivity or Seebeck coefficient.", "The values without an axis are for grains of all orientations side by side.", "While one sign of carrier conducts, the coefficient depends on how the relaxation time changes with energy, and not on its length. The second set of values has scattering in proportion to the density of states, which in doped crystals missed measurements by more, nearly always falling short, and sometimes had the wrong sign.", "The highest power factor is sought among the dopings of 10¹⁷ to 10²¹ per cm³ that give the coefficient the carriers' own sign, and leave the Fermi level within 0.5 eV of the gap.", "Doping only moves the Fermi level in the static crystal's bands, which is crude at 10²¹ per cm³. Phonon drag and polarons are left out, and whether the crystal can be so doped or so heated isn't calculated.", "The remaining notes are on the crystal's structure and ground state.", "The gap in r²SCAN is typically 20 to 30% too narrow, by our tests."], "structure": {"cell": {"a": 3.078, "c": 83.093}, "sites": [["Si", "3a", 0, 0, 0], ["Si", "3a", 0, 0, 0.0606], ["Si", "3a", 0, 0, 0.1213], ["Si", "3a", 0, 0, 0.2424], ["Si", "3a", 0, 0, 0.3031], ["Si", "3a", 0, 0, 0.4243], ["Si", "3a", 0, 0, 0.5152], ["Si", "3a", 0, 0, 0.6061], ["Si", "3a", 0, 0, 0.697], ["Si", "3a", 0, 0, 0.8182], ["Si", "3a", 0, 0, 0.8788], ["C", "3a", 0, 0, 0.0227], ["C", "3a", 0, 0, 0.0833], ["C", "3a", 0, 0, 0.144], ["C", "3a", 0, 0, 0.2652], ["C", "3a", 0, 0, 0.3258], ["C", "3a", 0, 0, 0.4471], ["C", "3a", 0, 0, 0.538], ["C", "3a", 0, 0, 0.6289], ["C", "3a", 0, 0, 0.7198], ["C", "3a", 0, 0, 0.8409], ["C", "3a", 0, 0, 0.9016]], "relaxed_in": "r²SCAN", "starting_structure": "a calculated one from the Materials Project"}, "values": {"net_doping_per_cm3": [1e+18, 1e+19, 1e+20, 1e+21], "seebeck_coefficient_microvolt_per_K": {"300 K": [605, 407, 217, 70], "600 K": [694, 496, 300, 121], "900 K": [743, 545, 348, 161]}, "seebeck_coefficient_with_scattering_by_density_of_states_microvolt_per_K": {"300 K": [555, 358, 172, 47], "600 K": [646, 448, 254, 89], "900 K": [697, 499, 302, 123]}, "seebeck_coefficient_by_axis_microvolt_per_K": {"a": {"300 K": [604, 406, 214, 70], "600 K": [693, 494, 299, 125], "900 K": [746, 547, 350, 166]}, "c": {"300 K": [null, null, null, null], "600 K": [null, null, null, null], "900 K": [null, null, null, null]}}, "conductivity_over_relaxation_time_1e18_per_ohm_m_s": {"300 K": [0.019, 0.19, 2.0, 20], "600 K": [0.02, 0.2, 2.0, 20], "900 K": [0.02, 0.2, 2.0, null]}, "conductivity_over_relaxation_time_by_axis_1e18_per_ohm_m_s": {"a": {"300 K": [0.023, 0.23, 2.3, 23], "600 K": [0.023, 0.23, 2.3, 23], "900 K": [0.023, 0.23, 2.3, 23]}, "c": {"300 K": [null, null, null, null], "600 K": [null, null, null, null], "900 K": [null, null, null, null]}}, "fermi_level_below_the_valence_band_top_eV": {"300 K": [-0.11, -0.05, 0.02, 0.16], "600 K": [-0.28, -0.16, -0.04, 0.14], "900 K": [-0.47, -0.29, -0.11, 0.12]}, "conductivity_mass_in_electron_masses": {"300 K": [1.5, 1.4, 1.4, 1.4], "600 K": [1.4, 1.4, 1.4, 1.4], "900 K": [1.4, 1.4, 1.4, null]}, "seebeck_mass_in_electron_masses": {"300 K": [2.4, 2.4, 2.4, 2.4], "600 K": [2.4, 2.4, 2.4, 2.3], "900 K": [2.3, 2.3, 2.3, 2.3]}, "highest_power_factor_over_relaxation_time_1e10_W_per_m_K2_s": {"300 K": 11, "600 K": 30, "900 K": null}, "doping_at_that_power_factor_per_cm3": {"300 K": 4e+20, "600 K": 7e+20, "900 K": null}, "seebeck_coefficient_at_that_power_factor_microvolt_per_K": {"300 K": 126, "600 K": 145, "900 K": null}, "gap_of_these_bands_eV": 2.35}, "ground_state": {"method": "r²SCAN", "program": "dft", "energy_above_hull_meV_per_atom": 0, "magnetic_order": "none"}, "notes_on_the_results": {"notes": ["The bands have a gap of 2.35 eV, against a gap of 2.35 eV without spin–orbit coupling.", "The sums count the calculated bands' states within 1.2 eV of the band edges, with BoltzTraP2's limit on the Fermi function's argument (fd._FD_XMAX) set to 60. For the second set, our script finds the mean squared velocity at each energy in bins of 0.005 meV, on up to eight randomly shifted k-meshes.", "BoltzTraP2 interpolated the bands from 736 k-points that symmetry leaves distinct, and misses further points near the edges by about 2 meV. The crystal's lattice planes lie up to 27.7 Å apart, so each k-point near a band edge was put on a line of 16 across the zone, at right angles to those planes. As a check, the sums were repeated with lines of half as many, and with a Fourier series that is smoother from one line to the next, each time with other random shifts. That changes the given tables of Seebeck coefficients and conductivities by 5% or less, with a coefficient's size taken as at least 86 μV/K and at most 500. Any that it changes by over 5%, or doesn't give, is null, as is an axis's coefficient wherever its conductivity is. So is any mass or power factor that rests on one, or itself changes by over 10%, or whose best doping isn't settled."]}, "run_times": {"this_property": ["r²SCAN+SOC single point with band energies, 4 runs (22 atoms, 64 k-points): from 10 s (bands at 3 k-points) to 39 s (bands at 78 k-points) on 16 vCPUs (AMD EPYC), summing to 95 s.", "r²SCAN+SOC single point with band energies, 3 runs (22 atoms, 64 k-points): from 63 s to 3.0 min (both of those: bands at 203 k-points) on 16 vCPUs (Intel Xeon), summing to 6.6 min.", "BoltzTraP2, band interpolation and Boltzmann transport, 3 runs (22 atoms, 54 bands): from 74 s (376 irreducible k-points) to 4.7 min (736 irreducible k-points) on 4 vCPUs (AMD EPYC), summing to 9.0 min.", "Together these used 2.8 vCPU-hours."]}}